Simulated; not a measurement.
{"film": "amorphous In–Zn oxide (In:Zn = 1:3)", "defect": "one added H", "method": "Plane-wave PAW DFT in VASP 6.6.1, with the potentials In_d, Ga_d_GW, Zn, O and H, at 450 eV, in a periodic amorphous cell of about 72 metal atoms, made self-consistent at the one k-point (¼, ¼, ¼). Each run begins with a rough one in PBEsol, which in a charged cell gives a BRMIX warning, as it starts from neutral atoms. Every run is a single point at a structure that r²SCAN relaxed in our DFT code, in a cell that a learned potential had quenched. A defect's structure is a minimum from a search about one site. It needn't be the lowest there, nor its charge the stable one. The cell has one defect for about 100 O, and a uniform background cancels any charge. Its O are matched to the perfect film's by the least movement, which also names any vacant site, and a distance from the defect is from the nearest of that site and its H. The O K edge is the absorption of X-rays by one O's 1s electron, in the dipole approximation, as the mean of three polarisations. The cell is made self-consistent, without spin, with a whole 1s electron or half of one taken from that O and from the cell, in the meta-GGA r²SCAN or LAK. With that density held, the empty levels are found at four special k-points. A line's energy is its level, plus the cost in total energy of the whole hole in the same functional, plus one constant for each method, which puts crystalline ZnO's highest peak at 537.6 eV, the median of seven published spectra, which span 1.1 eV. Lines are Gaussians, 1 eV wide at half height, and there are no vibrations or excitations of a second electron. Everything is for 528 to 548 eV. The edge is where the cross-section first reaches 0.25 Mb, the mean energy is weighted by it, and a peak is a maximum that stands out by 3% of the highest. An initial-state shift is the depth of r²SCAN's 1s level with no hole, less the mean in the perfect cell. For that, the levels of the half of the atoms that lie furthest from the defect are aligned with the perfect cell's. The O is the hydroxyl's, or at a vacancy the one within 4 Å whose level the vacancy changes most, up or down. It's compared with the O at the same site of the perfect film. A film's spectrum would be the mean over all its O. The initial-state shifts aren't corrected for the charged defect's periodic images or background. In, Ga and Zn count as bonded to O within 2.65, 2.35 and 2.5 Å, and to H within 2.45, 2.2 and 2.25, and H to O within 1.3.", "film's_making": "The film is modelled by 7 cubic, periodic and stoichiometric cells of 153 atoms, with no surface and no hydrogen of their own. A learned potential cooled each from a melt, at 30 K/ps from 1,900 to 700 K, at no pressure. Most compositions were cooled more slowly, but those like this one then tend to crystallise. 3 more of this film's cells were dropped for beginning to crystallise. r²SCAN relaxed the cells to zero pressure, though a cube keeps a shear stress of about 1 GPa, and aged them: it put a vacancy (neutral, and +2) or a proton at each O, or a hydride beside each metal atom, relaxed, undid that and relaxed again, and kept any form that was over 0.04 eV lower with no O–O or metal–metal bond. A wider search can still find lower ones. A sputtered or ALD film isn't made so, and its structure may differ.", "known_errors": "At three sites in r²SCAN with a whole hole, a 3×3×3 mesh in place of the four k-points changed the cross-section by 1% on average, and moved the edge and peaks by at most 0.1 eV, though a faint peak can come or go. No larger cell was tried, and no second code has repeated a spectrum.", "lab_check": "Six measured peaks of crystalline β-Ga₂O₃, In₂O₃ and Mg(OH)₂ were compared with our nearest ones. On the scale that we had fixed beforehand, from the highest peaks of ZnO and MgO, r²SCAN's with a whole hole were 1.0 eV off on average, or 30% of the peaks' spacing, which misses our bar of 15%. That matched different peaks of MgO, so after seeing the spectra we set the scale here on ZnO alone. On it the miss is 0.5 eV (15%) with a whole hole in either functional, which is no fresh test. Half a hole does as well on the oxides, but gives no separate first peak in the hydroxide. The heights weren't checked, and we found no measured spectrum of a film like these or of a defect.", "series": "O K edges: added H atoms in amorphous In–Zn oxide (In:Zn = 1:3)", "cell": {"name": "cell 5, site 112", "atoms_with_no_defect": "In18 Zn54 O81", "side_Å": 12.4, "film's_density_g/cm³": 6.03}, "charge": "+1", "hydrogen_is": "a hydroxyl", "atoms_within_4_Å_of_the_defect_or_described_below,_by_their_numbers_in_this_cell,_xyz_in_Å": "H 153: 0.00 0.00 0.00; O 139: -0.71 -0.54 0.42; O 108: 0.64 1.70 -0.59; Zn 49: 0.73 -0.23 -2.30; Zn 28: -2.34 0.69 0.01; Zn 29: 0.54 2.18 1.26; In 13: 0.19 -1.17 2.32; O 88: 1.19 0.74 2.35; O 124: 2.41 -0.69 -1.41; In 4: -1.61 -2.35 -0.76; O 112: -0.20 -1.99 -2.35; Zn 33: -0.72 2.49 -1.72; O 83: -0.73 0.94 -2.95; O 100: -2.89 -0.75 -1.21; Zn 66: 2.60 -2.08 -0.18; O 137: 1.79 -2.41 1.51; Zn 26: 2.33 2.66 -0.72; O 92: -2.56 2.40 -1.02; Zn 32: 3.06 0.73 1.94; O 150: -1.17 -0.03 3.63; O 110: -0.99 3.32 1.67; O 142: -3.54 0.54 1.47; O 117: -0.15 -3.92 -0.29", "about_this_form": ["The perfect film here is a lower form of the cell, to which the search for this defect led."], "O": "atom 139", "is": "a hydroxyl's O", "neighbours_(and_how_many_O_each_metal_has)": "Zn at 2.09 Å (4 O), In at 2.19 Å (6 O), In at 2.34 Å (6 O); H at 0.986 Å", "from_the_defect_Å": 0.99, "in_the_perfect_film": "Zn at 1.99 Å (4 O), In at 2.11 Å (6 O), Zn at 2.16 Å (5 O), In at 2.20 Å (6 O)", "moved_from_there_Å": 0.21, "initial-state_shift_in_r²SCAN_eV": 1.2, "of_which_the_change_from_the_perfect_film_eV": 1.16, "absorption_in_the_perfect_film": {"cross-section_in_Mb_at_every_0.5_eV_from_528_eV": {"r²SCAN, whole hole": "0.00 0.00 0.00 0.00 0.00 0.02 0.07 0.18 0.34 0.60 0.93 1.06 0.90 0.75 0.76 0.77 0.75 0.74 0.76 0.89 0.94 0.87 0.68 0.52 0.46 0.39 0.36 0.38 0.39 0.35 0.32 0.32 0.32 0.30 0.27 0.26 0.26 0.28 0.30 0.29 0.30", "r²SCAN, half a hole": "0.00 0.00 0.00 0.00 0.02 0.06 0.13 0.22 0.36 0.63 0.95 1.01 0.90 0.85 0.85 0.84 0.86 0.85 0.92 1.07 1.18 1.08 0.88 0.77 0.64 0.53 0.50 0.51 0.47 0.42 0.41 0.40 0.38 0.34 0.31 0.30 0.32 0.33 0.31 0.31 0.32", "LAK, whole hole": "0.00 0.00 0.00 0.00 0.00 0.02 0.08 0.19 0.36 0.63 0.93 1.02 0.87 0.74 0.75 0.75 0.73 0.72 0.74 0.85 0.88 0.82 0.66 0.50 0.44 0.38 0.34 0.37 0.38 0.35 0.32 0.32 0.31 0.30 0.27 0.26 0.26 0.28 0.29 0.29 0.29"}, "peaks_in_eV_(and_Mb)": {"r²SCAN, whole hole": "533.4 (1.06), 535.3 (0.77), 537.9 (0.94), 541.8 (0.39)", "r²SCAN, half a hole": "533.3 (1.02), 538.0 (1.18)", "LAK, whole hole": "533.4 (1.03), 535.2 (0.76), 537.9 (0.89), 541.9 (0.38)"}, "edge_eV": {"r²SCAN, whole hole": 531.75, "r²SCAN, half a hole": 531.64, "LAK, whole hole": 531.7}, "mean_energy_eV": {"r²SCAN, whole hole": 538.07, "r²SCAN, half a hole": 538.22, "LAK, whole hole": 538.04}}, "absorption_with_the_defect": {"cross-section_in_Mb_at_every_0.5_eV_from_528_eV": {"r²SCAN, whole hole": "0.00 0.00 0.00 0.00 0.00 0.00 0.00 0.00 0.00 0.02 0.09 0.24 0.47 0.80 1.12 1.29 1.25 0.99 0.76 0.72 0.81 1.10 1.31 1.10 0.81 0.59 0.45 0.43 0.41 0.39 0.42 0.43 0.39 0.34 0.33 0.34 0.35 0.37 0.39 0.38 0.36", "r²SCAN, half a hole": "0.00 0.00 0.00 0.00 0.00 0.00 0.00 0.00 0.02 0.06 0.13 0.23 0.40 0.69 0.90 0.97 1.01 0.93 0.81 0.75 0.75 0.98 1.36 1.50 1.24 0.85 0.72 0.68 0.59 0.56 0.60 0.59 0.49 0.45 0.44 0.43 0.44 0.45 0.45 0.42 0.41", "LAK, whole hole": "0.00 0.00 0.00 0.00 0.00 0.00 0.00 0.00 0.00 0.02 0.08 0.21 0.43 0.75 1.09 1.32 1.33 1.07 0.77 0.70 0.76 1.00 1.24 1.10 0.82 0.62 0.46 0.41 0.40 0.38 0.39 0.42 0.41 0.35 0.33 0.33 0.34 0.36 0.38 0.39 0.36"}, "peaks_in_eV_(and_Mb)": {"r²SCAN, whole hole": "535.7 (1.30), 539.0 (1.31)", "r²SCAN, half a hole": "536.0 (1.01), 539.4 (1.51), 543.2 (0.61)", "LAK, whole hole": "535.8 (1.36), 539.0 (1.24), 543.6 (0.42)"}, "edge_eV": {"r²SCAN, whole hole": 533.53, "r²SCAN, half a hole": 533.58, "LAK, whole hole": 533.62}, "mean_energy_eV": {"r²SCAN, whole hole": 539.24, "r²SCAN, half a hole": 539.81, "LAK, whole hole": 539.25}}, "change_from_the_perfect_film_eV": {"edge": {"r²SCAN, whole hole": 1.78, "r²SCAN, half a hole": 1.94, "LAK, whole hole": 1.91}, "mean energy": {"r²SCAN, whole hole": 1.18, "r²SCAN, half a hole": 1.59, "LAK, whole hole": 1.21}}, "run_times": ["r²SCAN ground state, with core levels and field gradients, in VASP, 2 runs (153 to 154 atoms): 509 to 632 s each on 16 vCPUs (AMD EPYC).", "r²SCAN single point with a core hole, and its absorption at that density, in VASP, 2 runs (153 to 154 atoms): 1,476 to 1,640 s each on 16 vCPUs (AMD EPYC).", "r²SCAN single point with half a core hole, and its absorption at that density, in VASP, 2 runs (153 to 154 atoms): 1,439 to 1,450 s each on 16 vCPUs (AMD EPYC).", "LAK single point with a core hole, and its absorption at that density, in VASP, 2 runs (153 to 154 atoms): 1,172 to 1,331 s each on 16 vCPUs (Intel Xeon).", "LAK ground state, with core levels and field gradients, in VASP, 2 runs (153 to 154 atoms): 539 to 676 s each on 16 vCPUs (AMD EPYC)."]}